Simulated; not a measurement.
{"formula": "BaP3", "space_group": "C2/m", "property": "band gap", "method": {"name": "HSE06, without phonons or spin–orbit coupling, but for the values that name the coupling", "program": "dft", "known_error": "In our tests on 150 semiconductors to which it gave 1 to 4 eV, HSE06 missed the measured gap by 0.3 eV on average, and was up to about 1 eV too narrow in ionic ones."}, "notes": ["HSE06's band edges were sought on its k-mesh, at points where the ground state's bands lie at or near their edges, and where its own levels pointed to a narrower gap. So a place that symmetry doesn't fix is usually taken from those bands, and is only rough.", "Coordinates of k are in the reciprocal axes of the conventional cell."], "values": {"band_gap_eV": 1.17, "gap_type": "indirect", "valence_top_at": "near k = (0.2, 0, 0.39)", "conduction_bottom_at": "near k = (0.24, 0, −0.05)", "least_direct_gap_eV": 1.29, "least_direct_gap_at": "Γ", "band_gap_with_spin_orbit_eV": 1.17}, "structure": {"cell": {"a": 11.673, "b": 7.665, "c": 4.765, "beta": 112.65}, "sites": [["Ba", "4i", 0.173, 0, 0.314], ["P", "4i", 0.408, 0, 0.0197], ["P", "8j", 0.0839, 0.2668, 0.7095]], "relaxed_in": "r²SCAN+rVV10", "starting_structure": "a calculated one from the Materials Project"}, "ground_state": {"method": "r²SCAN+rVV10", "program": "dft", "energy_above_hull_meV_per_atom": 0, "band_gap_eV": 0.76, "magnetic_order": "none"}, "notes_on_the_results": {"notes": ["Spin–orbit coupling doesn't change the gap in r²SCAN on this structure, and so is taken not to change HSE06's."]}, "run_times": {"this_property": ["HSE06 single point with band energies (8 atoms, 90 k-points, bands at 4 k-points): 58 s on 16 vCPUs (AMD EPYC).", "r²SCAN single point, 2 runs (8 atoms): 2 s (45 k-points) and 5 s (192 k-points) on 4 vCPUs (AMD EPYC).", "r²SCAN single point with band energies (8 atoms, 120 k-points, bands at 188 k-points): 7 s on 16 vCPUs (Intel Xeon).", "r²SCAN single point with band energies, 3 runs (8 atoms, 120 k-points): from 4 s (bands at 30 k-points) to 7 s (bands at 17 k-points) on 4 vCPUs, summing to 15 s.", "r²SCAN+SOC single point with band energies (8 atoms, 80 k-points, with a search for the band edges): 98 s on 16 vCPUs (AMD EPYC).", "Together these used 45 vCPU-minutes.", "Of these, the runs added for a study of the band edges with spin–orbit coupling used 29 vCPU-minutes."]}}